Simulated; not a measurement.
{"formula": "Sc4Nb2In3C3", "space_group": "C2/c", "property": "electric field gradients and quadrupole couplings", "method": {"name": "r²SCAN", "program": "dft", "known_error": "In our tests on 74 crystals, 83 quadrupole couplings of various elements lay typically 10% from the measured ones, and within 25% four times in five, though small ones can be far off."}, "notes": ["The gradients are for atoms at rest. Vzz is the tensor's principal value of largest size. A coupling is the size of eQVzz/h, for the isotope's tabulated quadrupole moment Q (Stone, IAEA, INDC(NDS)-0833, 2021). A site's number counts its element's sites in the structure's order.", "Spin–orbit coupling is left out, which can move the gradients at and beside In. In our tests it moved some heavy elements' by next to nothing, and Bi's in Bi₂Se₃ by over half."], "caution": "Some of these results are doubtful; see the notes after them.", "values": {"sites": {"Sc1": {"Vzz_1e21_V_per_m2": 1.65, "asymmetry": 0.54, "isotope": "45Sc", "quadrupole_coupling_size_MHz": 8.8, "highest_NQR_line_MHz": 1.83}, "Sc2": {"Vzz_1e21_V_per_m2": 1.63, "asymmetry": 0.5, "isotope": "45Sc", "quadrupole_coupling_size_MHz": 8.7, "highest_NQR_line_MHz": 1.81}, "Nb": {"Vzz_1e21_V_per_m2": 5.93, "asymmetry": 0.52, "isotope": "93Nb", "quadrupole_coupling_size_MHz": 45.9, "highest_NQR_line_MHz": 7.47}, "In1": {"Vzz_1e21_V_per_m2": -27.2, "asymmetry": 0.25, "Vzz_axis": "at 89° to its shortest bond (to In)", "isotope": "115In", "quadrupole_coupling_size_MHz": 508, "highest_NQR_line_MHz": 84.2}, "In2": {"Vzz_1e21_V_per_m2": -26.6, "asymmetry": 0.25, "Vzz_axis": "at 89° to its shortest bond (to In)", "isotope": "115In", "quadrupole_coupling_size_MHz": 497, "highest_NQR_line_MHz": 82.4}, "C1": {"Vzz_1e21_V_per_m2": -1.03, "asymmetry": 0.37}, "C2": {"Vzz_1e21_V_per_m2": 0.7, "asymmetry": 0.44}}}, "structure": {"cell": {"a": 9.882, "b": 5.711, "c": 15.179, "beta": 102.97}, "sites": [["Sc", "8f", 0.1123, 0.0735, 0.0846], ["Sc", "8f", 0.216, 0.0894, 0.4154], ["Nb", "8f", 0.0625, 0.4124, 0.9263], ["In", "4e", 0, 0.8926, 0.25], ["In", "8f", 0.1542, 0.4288, 0.2479], ["C", "4c", 0.25, 0.25, 0], ["C", "8f", 0.0782, 0.265, 0.5]], "relaxed_in": "r²SCAN", "starting_structure": "a calculated one from the Open Quantum Materials Database"}, "ground_state": {"method": "r²SCAN", "program": "dft", "energy_above_hull_meV_per_atom": 10, "magnetic_order": "none"}, "notes_on_the_results": {"notes": ["By Löwdin's projections, In1's p orbital along the axis of Vzz holds 1.09 electrons, and the two across it 0.64 each on average; In2's p orbital along the axis of Vzz holds 1.09 electrons, and the two across it 0.63 each on average. These counts move charge from anions to cations, so they compare only between sites with like neighbours, and to about 0.03 electron. In our tests such counts followed large changes of a gradient, but not always those of about 10%.", "At Sc1, Sc2, Nb, C1 and C2, a coarser mesh of k-points may change the gradient by up to a quarter, or by 0.04 × 10²¹ V/m² where it is small."]}, "run_times": {"this_property": ["r²SCAN single point with electric field gradients, 2 runs (24 atoms): 20 s (225 k-points) and 32 s (484 k-points) on 16 vCPUs (AMD EPYC).", "r²SCAN single point (24 atoms, 225 k-points): 31 s on 16 vCPUs (AMD EPYC).", "Together these used 22 vCPU-minutes."]}}